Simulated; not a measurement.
{"formula": "SrZnOS", "space_group": "P6_3mc", "property": "Bader charges", "method": {"name": "r²SCAN, with Bader's analysis of the density", "program": "our DFT code", "known_error": "In our tests on over 100 crystals, our DFT code's and VASP's mean charges of an element differed by 0.01 e in the median, and by about 0.3 e at most, in perchlorates, where our DFT code's match a calculation with all the electrons."}, "notes": ["A Bader charge is not an oxidation state: in a salt it's usually smaller, and in an alloy it also counts how the atoms share the space.", "Our own script averages the atoms' charges, and gives any maximum of the density on a bond between two like atoms of a non-metal or metalloid to those atoms.", "The remaining notes are on the crystal's structure and ground state.", "The gap in r²SCAN is typically 20 to 30% too narrow, by our tests."], "structure": {"cell": {"a": 3.911, "c": 11.575}, "sites": [["Sr", "2b", "1/3", "2/3", 0], ["Zn", "2a", 0, 0, 0.2307], ["O", "2a", 0, 0, 0.0678], ["S", "2b", "1/3", "2/3", 0.3038]], "relaxed_in": "r²SCAN", "starting_structure": "a calculated one, made by putting other elements into a structure from the Materials Project or the Crystallography Open Database and relaxing it with the learned potential PET-OMat"}, "values": {"mean_charges_e": {"Sr": 1.57, "Zn": 1.02, "O": -1.42, "S": -1.18}, "mean_basin_volumes_Å3": {"Sr": 17.8, "Zn": 13.1, "O": 17.4, "S": 28.3}}, "ground_state": {"method": "r²SCAN", "program": "our DFT code", "energy_above_hull_meV_per_atom": 0, "magnetic_order": "none"}, "run_times": {"this_property": ["Our DFT code, r²SCAN single point with Bader charges (8 atoms, 400 k-points): 13 s on 4 vCPUs (AMD EPYC)."]}}